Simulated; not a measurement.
{"formula": "LaCu2Sn2", "space_group": "C2/m", "property": "optical response and colour of a metal", "method": {"name": "r²SCAN", "program": "dft", "known_error": "In our tests on 21 metals, its reflectance near 633 nm missed the measured one by 4 percentage points in the median, but by 19 to 28 in copper, TiN and AuAl₂, and in an earlier test by 38 in VN."}, "notes": ["The spectrum is that of independent particles, without local fields or spin–orbit coupling. The free electrons' damping isn't calculated, but taken as 0.1 eV. The transitions between bands are smeared by 0.1 eV, and their lifetimes, which would smooth peaks and dips, are left out.", "A reflectance is a flat surface's at normal incidence, and the colour is that of its mirror reflection in daylight. They and ε are means over polarisations. The film is free-standing and has that mean ε, and the sunlight is AM1.5G. The sphere is far smaller than the wavelength, and a value for a range is a mean over photon energy.", "r²SCAN puts the filled d bands of Cu too high, so any transitions from them begin too low, in a true metal by some tenths of an eV. r²SCAN misplaces the f levels of La, so the transitions from or to them are unreliable.", "The lowest plasmon is taken as the first energy at which ε₁ rises through zero with an ε₂ under 2, or under 5 if that zero is sharp. The strongest peak of energy loss can lie far higher. Over 8 eV ε₁ often grazes zero, so the plasmon can be many eV wide, and another zero could have counted. Its energy hasn't been tested against measurement."], "values": {"unscreened_plasma_energy_of_free_electrons_eV": 4.62, "least_unscreened_plasma_energy_over_polarisations_eV": 3.97, "polarisation_of_plasmon_and_onset": "in the direction in which the crystal conducts best", "lowest_plasmon_eV": 13.0, "interband_onset_eV": null, "reflectance_percent": {"450 nm": 50, "550 nm": 53, "633 nm": 53, "650 nm": 52}, "permittivity_at_633_nm": {"ε1": 3.9, "ε2": 21}, "interband_ε2": {"0.5 eV": 22, "0.75 eV": 20, "1 eV": 22, "1.25 eV": 22, "1.5 eV": 20, "2 eV": 21, "3 eV": 15, "5 eV": 11}, "colour_CIELAB": {"L*": 78, "a*": -2, "b*": 3, "C*": 4}, "sunlight_absorbed_by_an_opaque_piece_percent": 45, "daylight_through_a_10_nm_film_percent": 23, "width_of_hyperbolic_range_eV": 0.0, "absorption_of_a_small_sphere_in_water_um2_per_um3": {"400 to 700 nm": 15, "700 to 1350 nm": 5.8}, "mean_interband_ε2_from_800_to_2500_nm": 21}, "structure": {"cell": {"a": 11.291, "b": 4.356, "c": 4.68, "beta": 110.25}, "sites": [["La", "2a", 0, 0, 0], ["Cu", "4i", 0.2534, 0, 0.8435], ["Sn", "4i", 0.3622, 0, 0.4287]], "relaxed_in": "r²SCAN", "starting_structure": "a calculated one from the Alexandria database"}, "ground_state": {"method": "r²SCAN", "program": "dft", "energy_above_hull_meV_per_atom": 0, "magnetic_order": "none"}, "notes_on_the_results": {"notes": ["The free electrons' plasma energy is 4.62 eV (5.1 nearly perpendicular to the bc plane, 4.7 along b and 4.0 at 7° from c). The plasmon is given for light polarised in the direction in which the crystal conducts best. That polarisation's ε₁ first rises through zero at 3.72 eV, but with an ε₂ of 9.0 that is too damped to count as a plasmon. The lowest zero that is sharp, or has little loss, is the plasmon at 13.00 eV.", "Up to 8 eV, the mean ε₂ of the transitions between bands has a local peak of 23 at 1.1 eV. For light polarised in the direction in which the crystal conducts best, the ε₂ of the transitions between bands is already over 1 at 0.3 eV, the lowest energy that is looked at, so no onset is given. A clear window, in which it stays under 1 just above the plasmon, is looked for only where the plasmon lies under 5 eV.", "At 633 nm, by axis, ε is −4.3 + 20i at 8° from a, 6.0 + 20i along b and 10 + 23i nearly perpendicular to the ab plane. Depending on the polarisation, the reflectance runs from 50 to 58%, a contrast of 8 points.", "The absorption of a small sphere of it in water has no strong, clear peak between 0.5 and 5 eV, but rises to 49 μm² per μm³ by 5 eV. The sphere's plasmon needs ε₁ near −3.5 and a small ε₂.", "From 0.86 eV to 3.04 eV, ε₁ is negative for one polarisation and positive for another, and that is the widest of several such stretches. But to count as hyperbolic it has to be larger in size than ε₂ in both, and no such range is 0.05 eV wide. Within that stretch it comes nearest at 1.24 eV, where ε is −8.2 + 31i at 7° from a and 9.1 + 20i nearly perpendicular to the ab plane."]}, "run_times": {"this_property": ["r²SCAN single point with independent-particle optics (5 atoms, 576 k-points, 83 bands, k·p interpolation between the k-points): 76 s on 4 vCPUs (AMD EPYC)."]}}